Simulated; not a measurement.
{"subject": "Segregation of S to the coincidence interface of Cu(111) with Si-terminated 3C-SiC(111)", "series": ["Guests at the coincidence interface of Cu(111) with Si-terminated 3C-SiC(111), in which the guest changes", "S at the interfaces of Cu (fcc), in which the other material or the faces that meet changes"], "method": "Plane-wave PAW r²SCAN, at a cutoff of 450 eV, with no spin–orbit coupling, zero-point energy or entropy. The periodic cell has 163 sites and one guest for every 0.72 nm² of the interface, 9.1 Å from its images. Its size is fixed, and its second interface, whose atoms are held, is 14.4 Å away across the Cu. The learned potential PET-MAD proposed forms at the interface from 68 starts. r²SCAN relaxed 8 of those forms, mostly the likeliest to be lowest. The perfect crystal, in a cell of 108 sites, was searched likewise. The starts had the guest both on sites and in holes, and an atom that it replaces goes to the perfect crystal. A guest beside a vacancy wasn't tried, and a large one may lie lower there. Nor was it tried on the sites of the SiC or inside that, where it may lie lower. Relaxations ran to 0.015 eV/Å, looser than the program's default, on 6 k-points with a Gaussian smearing of 0.25 eV. Each energy is a single point on 34 k-points, at a smearing of 0.15 eV, with a search for lower electronic states, extrapolated to no smearing. In those the program solves a few k-points and interpolates to the rest, which isn't its default, and the search's trials take a coarser mesh. The other cells' meshes are about as dense. The other methods are such single points on r²SCAN's lowest structures, scaled to their own volume of Cu: PBEsol (390 eV, lengths × 0.9964) and RPBE (390 eV, lengths × 1.0269). Neighbours are an element's atoms up to 1.25 times as far as its nearest. A segregation energy is a form's energy less that of the guest's lowest form in the perfect crystal, so a negative one means that the interface binds it. Whether the guest would dissolve or precipitate isn't tested.", "known_errors": "In our tests on 6 cases at interfaces, twice the area moved the lowest segregation energy by 0.04 eV on average (8% of the mean size, and at most 0.11 eV), and the change in the work of separation by 0.07 eV on average (8% of the mean size, and at most 0.18 eV). Harder searches on other potentials found a form over 0.05 eV lower, in the bulk or at the interface, in none of 20 random cases, and on the faces in 4 of 20. None of those tests had a compound wire or SiO2. ", "lab_check": "Too few measurements could be compared to pass or fail our segregation energies at interfaces. Against the only one, a loosely measured enthalpy at Al's interface with Al₂O₃, r²SCAN bound the guest too weakly, by 57% of the measured size.", "clean_interface": {"method": "r²SCAN", "surface_cells_of_wire_and_partner": [13, 9], "angle_between_their_shortest_lattice_vectors_deg": 13.9, "wire_strain_percent": 0, "partner_principal_strains_percent": [-1.4, -1.4], "wire_thickness_A": 14.4, "partner_thickness_A": 10.3, "wire_atoms_in_a_full_layer": 13, "wire_atoms_added_at_the_interface": 0, "wires_outer_layers": [{"atoms": 13, "spacing_from_the_partners_first_layer_A": 2.2}], "pairs_across_the_interface": {"Cu-C": {"shortest_A": 2.81}, "Cu-Si": {"shortest_A": 2.33, "within_2.92_A": {"pairs_per_nm2": 26.4, "mean_A": 2.55}}}, "work_of_separation_J_m2": 3.3, "work_of_parting_one_layer_within_the_wire_J_m2": 2.95, "found_by": "learned potentials' searches over translations and the number of the wire's atoms, with the lowest forms relaxed in r²SCAN. The orientation and termination were chosen, and the interface was kept sharp."}, "in_the_perfect_crystal": [{"form": "in place of Cu", "r²SCAN": {"site_without_the_guest": {"neighbours": "12 Cu at a mean 2.53 Å", "Voronoi_volume_A3": 11.4}, "guest_to_neighbours_A": {"Cu": [2.55, 2.55, 2.55, 2.56, 2.56, 2.56, 2.56, 2.56, 2.57, 2.57, 2.57, 2.57]}, "guest_Voronoi_volume_A3": 11.9, "largest_move_of_the_host_A": 0.04, "guest_Bader_charge_e": -0.75, "guest_Hirshfeld_moment_muB": 0.0}, "PBEsol": {"guest_Hirshfeld_moment_muB": 0.0}, "RPBE": {"guest_Hirshfeld_moment_muB": 0.0}}, {"form": "interstitial", "r²SCAN": {"nearest_site_of_the_clean_cell_A": 1.5, "guest_to_neighbours_A": {"Cu": [2.08, 2.12, 2.13, 2.14, 2.16, 2.23]}, "guest_Voronoi_volume_A3": 9.6, "largest_move_of_the_host_A": 0.58, "guest_Bader_charge_e": -0.8, "guest_Hirshfeld_moment_muB": 0.0, "above_the_lowest_eV": 1.96}}], "at_the_interface": [{"form": "in place of Cu, 1.2 Å from the plane", "such_places_per_nm2": 1.39, "r²SCAN": {"site_without_the_guest": {"neighbours": "1 Si at a mean 2.33 Å and 9 Cu at a mean 2.52 Å", "Voronoi_volume_A3": 11.9}, "guest_to_neighbours_A": {"Si": [2.2], "Cu": [2.53, 2.54, 2.55, 2.58, 2.58, 2.6, 2.77, 2.77, 2.79]}, "guest_Voronoi_volume_A3": 13.2, "largest_move_of_the_host_A": 0.18, "guest_Bader_charge_e": -1.07, "guest_Hirshfeld_moment_muB": 0.0, "segregation_energy_eV": -1.38}, "PBEsol": {"guest_Hirshfeld_moment_muB": 0.0}, "RPBE": {"guest_Hirshfeld_moment_muB": 0.0}}, {"form": "in place of Cu, 0.9 Å from the plane", "such_places_per_nm2": 4.17, "r²SCAN": {"site_without_the_guest": {"neighbours": "1 Si at a mean 2.39 Å, 9 Cu at a mean 2.53 Å and 4 C at a mean 3.61 Å", "Voronoi_volume_A3": 12.3}, "guest_off_that_site_A": 0.67, "guest_to_neighbours_A": {"Si": [2.2], "Cu": [2.33, 2.4, 2.43, 2.59, 2.71, 2.79, 2.81]}, "guest_Voronoi_volume_A3": 13.2, "largest_move_of_the_host_A": 0.52, "guest_Bader_charge_e": -1.07, "guest_Hirshfeld_moment_muB": 0.0, "segregation_energy_eV": -1.17}}, {"form": "in place of Cu, 0.9 Å from the plane", "such_places_per_nm2": 4.17, "r²SCAN": {"site_without_the_guest": {"neighbours": "1 Si at a mean 2.38 Å, 9 Cu at a mean 2.53 Å and 3 C at a mean 3.47 Å", "Voronoi_volume_A3": 12.3}, "guest_off_that_site_A": 0.63, "guest_to_neighbours_A": {"Si": [2.2], "Cu": [2.3, 2.38, 2.53, 2.57, 2.65, 2.83, 2.85]}, "guest_Voronoi_volume_A3": 13.2, "largest_move_of_the_host_A": 0.43, "guest_Bader_charge_e": -1.07, "guest_Hirshfeld_moment_muB": 0.0, "segregation_energy_eV": -1.17}}, {"form": "in place of Cu, 0.9 Å from the plane (the roomiest site)", "such_places_per_nm2": 4.17, "r²SCAN": {"site_without_the_guest": {"neighbours": "9 Cu at a mean 2.54 Å, 3 Si at a mean 2.83 Å and 3 C at a mean 3.37 Å", "Voronoi_volume_A3": 12.4}, "guest_off_that_site_A": 1.03, "guest_to_neighbours_A": {"Si": [2.2], "Cu": [2.26, 2.27, 2.46, 2.56, 2.65]}, "guest_Voronoi_volume_A3": 13.3, "largest_move_of_the_host_A": 0.62, "guest_Bader_charge_e": -1.07, "guest_Hirshfeld_moment_muB": 0.0, "segregation_energy_eV": -0.73}}, {"form": "in place of Cu, 3.2 Å from the plane", "such_places_per_nm2": 4.17, "r²SCAN": {"site_without_the_guest": {"neighbours": "12 Cu at a mean 2.52 Å", "Voronoi_volume_A3": 11.4}, "guest_to_neighbours_A": {"Cu": [2.38, 2.4, 2.44, 2.44, 2.46, 2.58, 2.61, 2.64, 2.65, 2.67, 2.71, 2.81]}, "guest_Voronoi_volume_A3": 11.8, "largest_move_of_the_host_A": 0.15, "guest_Bader_charge_e": -0.78, "guest_Hirshfeld_moment_muB": 0.0, "segregation_energy_eV": -0.21}}, {"form": "in place of Cu, 3.2 Å from the plane", "such_places_per_nm2": 4.17, "r²SCAN": {"site_without_the_guest": {"neighbours": "12 Cu at a mean 2.54 Å", "Voronoi_volume_A3": 11.6}, "guest_to_neighbours_A": {"Cu": [2.43, 2.44, 2.45, 2.51, 2.52, 2.54, 2.56, 2.57, 2.6, 2.67, 2.9, 2.91]}, "guest_Voronoi_volume_A3": 12.1, "largest_move_of_the_host_A": 0.16, "guest_Bader_charge_e": -0.76, "guest_Hirshfeld_moment_muB": 0.0, "segregation_energy_eV": -0.2}}, {"form": "in place of Cu, 3.2 Å from the plane (the tightest site)", "such_places_per_nm2": 4.17, "r²SCAN": {"site_without_the_guest": {"neighbours": "12 Cu at a mean 2.53 Å", "Voronoi_volume_A3": 11.4}, "guest_to_neighbours_A": {"Cu": [2.39, 2.41, 2.43, 2.47, 2.5, 2.57, 2.59, 2.62, 2.66, 2.69, 2.74, 2.84]}, "guest_Voronoi_volume_A3": 11.9, "largest_move_of_the_host_A": 0.15, "guest_Bader_charge_e": -0.76, "guest_Hirshfeld_moment_muB": 0.0, "segregation_energy_eV": -0.11}}], "lowest_form": {"segregation_energy_eV": {"r²SCAN": -1.38, "PBEsol": -1.15, "RPBE": -1.27}, "agreement": "The methods agree on the sign. In r²SCAN, PBEsol and RPBE the interface binds the guest. They span 0.23 eV, or 17% of the largest."}, "cohesion": {"method": "The cell is parted between its two materials by 13 Å of vacuum, with a dipole correction, and relaxed. The change in the work of separation is the guest's energy on the faces less that in its lowest form at the interface (Rice and Wang's measure), so a positive one strengthens it and a negative one embrittles it. This is ideal brittle parting, with no plasticity, and it matters only as far as the guest gathers there. r²SCAN relaxed 6 of the potential's forms on the faces. The two materials stay joined at the cell's second interface.", "lab_check": "This sort missed its lab check, of the sign of a guest's effect on adhesion. With the guest in the lowest form that counted on either face, r²SCAN (in some cases r²SCAN+rVV10) had the right sign in 12 of 13 cases where it lowers a measured adhesion, and in 6 of 11 where it raises one (3 of 11 before we found values on oxides' faces unsound, and stopped counting them). With the guest kept on the wire's face those were 9 of 13 and 9 of 11. Most of the measurements are loose, and a bare face can be far more reactive than a real one.", "doubts": ["Some of these results are doubtful; see the notes after them."], "with_the_guest_on_the_face_of_the_wire": {"form": "added, 1.6 Å beyond the outermost plane of the face of Cu", "r²SCAN": {"guest_to_neighbours_A": {"Cu": [2.21, 2.21, 2.21]}, "largest_move_of_the_host_A": 0.12, "guest_Bader_charge_e": -0.64, "guest_Hirshfeld_moment_muB": 0.0, "change_in_work_function_eV": 0.28, "segregation_energy_eV": -2.22}, "PBEsol": {"guest_Hirshfeld_moment_muB": 0.0}, "RPBE": {"guest_Hirshfeld_moment_muB": 0.0}, "change_in_work_of_separation_eV_per_guest": {"r²SCAN": -0.84, "PBEsol": -0.82, "RPBE": -0.73}, "at_this_coverage": {"r²SCAN": {"J_m2": -0.19, "percent_of_the_clean_work": -5.7}}, "agreement": "The methods agree on the sign. In r²SCAN, PBEsol and RPBE it lowers the work of this parting, which isn't the easiest. They span 0.11 eV, or 13% of the largest."}, "with_the_guest_on_the_face_of_the_other_material": {"form": "added, 1.7 Å beyond the outermost plane of the face of SiC", "r²SCAN": {"guest_to_neighbours_A": {"Si": [2.39, 2.39, 2.39], "C": [2.98, 2.98, 2.98]}, "largest_move_of_the_host_A": 0.16, "guest_Bader_charge_e": -1.2, "guest_Hirshfeld_moment_muB": 0.04, "change_in_work_function_eV": -0.97, "segregation_energy_eV": -3.58}, "PBEsol": {"guest_Hirshfeld_moment_muB": 0.06}, "RPBE": {"guest_Hirshfeld_moment_muB": 0.04}, "change_in_work_of_separation_eV_per_guest": {"r²SCAN": -2.19, "PBEsol": -2.5, "RPBE": -2.13}, "at_this_coverage": {"r²SCAN": {"J_m2": -0.49, "percent_of_the_clean_work": -14.8}}, "agreement": "The methods agree on the sign. In r²SCAN, PBEsol and RPBE it lowers the work of separation of the interface. They span 0.37 eV, or 15% of the largest."}, "notes_on_the_results": {"doubts": ["In r²SCAN, PBEsol and RPBE, on the faces, the cell without the guest is magnetic, and the guest can change its moments.", "The clean Cu parts more easily within itself, so this isn't where the joint would break, and its own atoms may also gain by staying on the other face."]}}, "structure": {"about": "The lowest form at the interface, relaxed in r²SCAN, in Å, from the guest outwards. The interface is normal to z.", "cell": [[8.849, 2.189, 0.0], [-6.32, 6.568, 0.0], [0.0, 0.0, 24.691]], "atoms": "S 0.00 0.00 0.00; Si 0.00 0.01 2.20; Cu -1.18 -2.22 -0.24; Cu -1.32 2.16 -0.24; Cu 2.54 0.09 -0.24; Cu -2.57 -0.07 -0.23; Cu 1.37 -2.18 -0.23; Cu 1.23 2.28 -0.23; Cu -1.28 0.73 -2.35; Cu 0.04 -1.47 -2.35; Cu 1.29 0.77 -2.35; C 0.43 -1.71 2.70; C 1.26 1.24 2.70; C -1.70 0.48 2.70; Si -0.84 -2.91 2.03; Si 2.95 0.74 2.03; Si -2.11 2.19 2.03; Si 2.13 -2.18 2.03; Si -2.97 -0.75 2.03; Si 0.83 2.95 2.03; Cu -2.51 -1.48 -2.30; Cu -0.01 2.94 -2.30; Cu 2.56 -1.43 -2.30; Cu -3.77 2.18 -0.08; Cu 3.82 -2.15 -0.16; C 3.37 -0.96 2.70; C -2.53 -2.44 2.70; C -0.86 3.42 2.70; Cu -3.78 0.74 -2.26; Cu 1.28 -3.65 -2.26; Cu -1.24 -3.66 -2.27; Cu -2.54 2.93 -2.27; Cu 2.55 2.93 -2.26; Cu 3.82 0.76 -2.27; Cu -1.25 -0.73 -4.36; Cu 1.28 -0.71 -4.36; Cu 0.00 1.47 -4.36; Si 0.42 -1.70 4.60; Si 1.26 1.23 4.60; Si -1.70 0.49 4.60; Cu -5.07 0.02 -0.09; Cu 5.08 -0.01 -0.16; Cu 0.01 -2.93 -4.35; Cu -2.53 1.48 -4.35; Cu 2.55 1.48 -4.35; C -3.79 2.68 2.70; C -4.64 -0.24 2.70; C 1.68 -0.48 5.22; C -1.27 -1.21 5.22; C -0.43 1.71 5.22; Si 5.05 -1.45 2.01; Si -5.06 1.47 2.04; Cu 5.07 -1.45 -2.27; Si 3.37 -0.96 4.59; Si -2.53 -2.43 4.59; Si -0.85 3.41 4.59; Cu -3.78 -0.72 -4.34; Cu 2.53 -2.91 -4.34; Cu -2.52 -2.93 -4.34; Cu 1.27 3.65 -4.34; Cu -1.27 3.67 -4.34; Cu 3.82 -0.71 -4.34; C 0.84 -3.40 5.22; C 2.53 2.44 5.22; C -3.38 0.98 5.22; Cu 0.01 0.01 -6.41; Si -4.64 -0.24 4.60; Si -3.79 2.68 4.60; Cu -6.29 2.22 -0.09; Cu 6.31 -2.18 -0.16; Cu -5.05 1.47 -4.33; Cu -2.52 0.01 -6.40; Cu 1.27 -2.18 -6.40; Cu -1.26 -2.19 -6.40; Cu 1.27 2.20 -6.40; Cu -1.27 2.20 -6.40; Cu 2.54 0.01 -6.41; C 3.79 -2.67 5.22; C 4.63 0.25 5.22; Si 1.68 -0.48 7.11; Si -1.27 -1.21 7.11; Si -0.43 1.71 7.11; C -6.75 1.95 2.70; C 0.00 0.01 7.73; Cu 3.79 -2.17 -6.41; Cu -3.79 2.20 -6.40; Si 0.84 -3.40 7.12; Si 2.53 2.44 7.12; Si -3.38 0.98 7.12; Cu -5.05 0.01 -6.40; Cu 5.07 0.01 -6.41; C 2.10 -2.18 7.74; C -0.85 -2.91 7.74; C 2.95 0.73 7.74; C -2.95 -0.72 7.74; C 0.84 2.92 7.74; C -2.11 2.20 7.74; Si -6.75 1.95 4.60; Si 3.79 -2.67 7.12; Si 4.63 0.25 7.12; Cu 0.01 -1.45 -8.46; Cu -1.26 0.74 -8.46; Cu 1.27 0.74 -8.46; C 6.74 -1.94 5.22; Cu -2.51 -1.46 -8.47; Cu 2.53 -1.44 -8.47; Cu -0.01 2.92 -8.47; Cu -6.32 2.19 -6.40; Cu 6.32 -2.19 -6.41; Cu 1.27 -3.63 -8.45; Cu -3.79 0.74 -8.45; Cu 2.53 2.93 -8.45; Cu -1.27 -3.65 -8.46; Cu 3.81 0.74 -8.46; Cu -2.53 2.94 -8.46; C -5.06 1.47 7.73; C 5.05 -1.45 7.75; Si 0.00 0.01 9.62; Cu 5.06 -1.45 -8.48; Si 6.74 -1.94 7.12; Si 2.09 -2.18 9.65; Si -0.85 -2.92 9.64; Si 2.95 0.74 9.64; Si -2.95 -0.72 9.65; Si 0.84 2.92 9.65; Si -2.11 2.20 9.64; C 0.40 -1.69 10.26; C 1.27 1.20 10.26; C -1.68 0.51 10.26; Cu -1.25 -0.73 -10.52; Cu 1.26 -0.70 -10.52; Cu -0.02 1.46 -10.52; C 3.36 -0.97 10.27; C -2.53 -2.42 10.27; C -0.84 3.41 10.27; Cu -0.01 -2.93 -10.51; Cu 2.54 1.47 -10.51; Cu -2.54 1.48 -10.51; Si -5.06 1.47 9.64; Si 5.05 -1.45 9.66; Cu 2.51 -2.88 -10.52; Cu -3.76 -0.72 -10.52; Cu 1.24 3.63 -10.52; C -4.63 -0.24 10.21; C -3.80 2.69 10.21; Cu -2.52 -2.93 -10.54; Cu 3.80 -0.70 -10.54; Cu -1.29 3.66 -10.54; Cu -5.06 1.47 -10.50; Cu 0.00 0.01 12.08; Cu 2.57 -0.02 12.08; Cu -1.32 -2.20 12.08; Cu -1.26 2.25 12.08; Cu 1.14 -2.17 12.13; Cu 1.30 2.09 12.13; Cu -2.46 0.10 12.13; C -6.75 1.95 10.21; Cu 3.74 -2.13 12.07; Cu -3.83 2.28 12.16; Cu 5.12 0.02 12.07; Cu -4.97 0.00 12.16; Cu 6.29 -2.25 12.07; Cu -6.38 2.12 12.16"}, "run_times": ["relaxations with the learned potential PET-MAD, which propose the guest's sites, 3 runs (108 to 163 atoms): 130 to 682 s each on 16 vCPUs (AMD EPYC).", "r²SCAN relaxation, 17 runs (108 to 164 atoms): 79 to 1,148 s each on 8 vCPUs (AMD EPYC, Intel Xeon).", "r²SCAN single point, with a search for lower electronic states, in the DFT code, 2 runs (108 to 163 atoms): 354 to 1,058 s each on 16 vCPUs (AMD EPYC, Intel Xeon).", "r²SCAN single point, with a search for lower electronic states, in the DFT code, 9 runs (108 to 163 atoms): 29 to 104 s each on one H200.", "PBEsol stresses of the perfect crystal, for its lattice, in the DFT code (1 atoms): 4 s on 16 vCPUs (AMD EPYC).", "PBEsol single point, with a search for lower electronic states, in the DFT code, 2 runs (108 atoms): 428 to 512 s each on 8 vCPUs (AMD EPYC).", "RPBE stresses of the perfect crystal, for its lattice, in the DFT code (1 atoms): 5 s on 16 vCPUs (AMD EPYC).", "RPBE single point, with a search for lower electronic states, in the DFT code, 2 runs (108 atoms): 426 to 557 s each on 8 vCPUs (AMD EPYC).", "r²SCAN single point, with a search for lower electronic states, in the DFT code, 4 runs (163 to 164 atoms): 40 to 95 s each on one H100.", "PBEsol single point, with a search for lower electronic states, in the DFT code, 5 runs (163 to 164 atoms): 23 to 89 s each on one H200.", "RPBE single point, with a search for lower electronic states, in the DFT code, 2 runs (163 to 164 atoms): 30 to 60 s each on one H100.", "RPBE single point, with a search for lower electronic states, in the DFT code, 3 runs (163 atoms): 25 to 78 s each on one H200.", "r²SCAN relaxation, 5 runs (163 to 164 atoms): 16 to 52 s each on one H200.", "r²SCAN relaxation, 4 runs (163 to 164 atoms): 845 to 2,034 s each on 16 vCPUs (AMD EPYC, Intel Xeon).", "r²SCAN single point, with a search for lower electronic states, in the DFT code (164 atoms): 1,241 s on 32 vCPUs (Intel Xeon).", "PBEsol single point, with a search for lower electronic states, in the DFT code (164 atoms): 657 s on 32 vCPUs (Intel Xeon).", "RPBE single point, with a search for lower electronic states, in the DFT code (164 atoms): 1,506 s on 32 vCPUs (AMD EPYC)."]}